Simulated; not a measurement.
{"formula": "Ba(O2)5", "space_group": "P4/mcc", "property": "a calculation that gave no result", "of": {"calculation": "the phonons' Boltzmann equation", "settings": {"functional": "r2SCAN", "temperature": 300, "grain": 100}}, "method": {"name": "the phonons' Boltzmann equation, for the crystal as relaxed in r²SCAN+rVV10", "program": "dft"}, "notes": ["The remaining notes are on the crystal's structure and ground state.", "Where the moments lie on non-metals, the gap in r²SCAN+rVV10 can be far narrower than a hybrid functional's.", "r²SCAN+rVV10 can choose the wrong magnetic order, or give one to a crystal that really has none."], "caution": "The crystal's structure or ground state is in some doubt; see the notes after the results.", "structure": {"cell": {"a": 5.759, "c": 10.014}, "sites": [["Ba", "2a", 0, 0, 0.25], ["O", "4h", 0.5, 0.5, 0.0601], ["O", "16n", 0.0413, 0.3994, 0.1014]], "relaxed_in": "r²SCAN+rVV10", "starting_structure": "a calculated one from the Materials Project"}, "ground_state": {"method": "r²SCAN+rVV10", "program": "dft", "energy_above_hull_meV_per_atom": 168, "magnetic_order": "ferrimagnetic", "kind_of_order_is_decided_in_this_method": false}, "notes_on_the_results": {"notes": ["The conductivity isn't settled, since in 2 of the first 2 pairs of displaced supercells the electrons settled with other magnetic moments than the crystal's at rest.", "The remaining notes are on the crystal's structure and ground state.", "The magnetic order is undecided, since the lowest states are too close to rank with confidence.", "The gap depends on the order: in r²SCAN+rVV10 and on the same k-points, another state, with opposed spins and no net moment, has a gap that is 0.15 eV wider."]}, "run_times": {"this_calculation": ["Drawing of randomly displaced supercells: 2 s on 4 vCPUs (Intel Xeon).", "r²SCAN+rVV10 single point, 4 runs (spin-polarised): from 94 s (66 atoms, 18 k-points) to 3.5 min (110 atoms, 15 k-points) on 16 vCPUs (AMD EPYC), summing to 9.7 min.", "Together these used 2.6 vCPU-hours."]}}